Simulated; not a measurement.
{"formula": "C6H4O2NCl", "space_group": "P-1", "property": "refractive index and optical absorption", "method": {"name": "r²SCAN+rVV10 by independent particles, moved to HSE06's gap, without excitons, local fields, phonons or spin–orbit coupling", "program": "dft", "known_error": "In our tests on three crystals of molecules or rare-gas atoms the refractive index was 6 to 9% too high, partly because their relaxed cells are denser than the measured ones."}, "notes": ["Local fields, which are strong in a molecule or a molecular ion, would lower the index most along its bonds, and can halve the birefringence, though they hardly changed a carbonate's.", "The onsets rest on HSE06's gap, which is too narrow in such crystals, and leave out excitons, which lower a real edge and so take back much of that error, or reverse it. In our two tests, that gap lay 0.3 and 0.4 eV above the measured edge of absorption.", "Coordinates of k are in the reciprocal axes of the conventional cell.", "The remaining notes are on the crystal's structure and ground state.", "In a crystal of molecules, the gap in r²SCAN+rVV10 was typically 35 to 45% narrower than by G₀W₀ in our tests."], "structure": {"cell": {"a": 3.675, "b": 5.708, "c": 14.505, "alpha": 88.98, "beta": 91.83, "gamma": 102.46}, "sites": [["C", "2i", 0.0531, 0.3194, 0.3955], ["C", "2i", 0.0787, 0.1802, 0.3122], ["C", "2i", 0.104, 0.918, 0.1612], ["C", "2i", 0.0988, 0.0608, 0.694], ["C", "2i", 0.2783, 0.2904, 0.2371], ["C", "2i", 0.2905, 0.1574, 0.1589], ["H", "2i", 0.1946, 0.6842, 0.4903], ["H", "2i", 0.259, 0.1532, 0.6377], ["H", "2i", 0.4242, 0.4768, 0.24], ["H", "2i", 0.44, 0.2343, 0.0988], ["O", "2i", 0.1823, 0.7931, 0.5441], ["O", "2i", 0.2385, 0.5255, 0.4057], ["N", "2i", 0.0852, 0.1912, 0.7687], ["Cl", "2i", 0.1189, 0.7414, 0.0654]], "relaxed_in": "r²SCAN+rVV10", "starting_structure": "a measured one from the Crystallography Open Database"}, "values": {"refractive_index_at_long_wavelengths": 1.81, "electronic_permittivity": 3.26, "refractive_index_at_589_nm": 1.86, "refractive_index_at_589_nm_by_polarisation": {"at 30° from a": 1.51, "at 53° from b": 1.89, "at 39° from c": 2.12}, "birefringence_at_long_wavelengths": 0.54, "birefringence_at_589_nm": 0.612, "abbe_number": 21, "onset_of_direct_absorption_at_1_per_μm_eV": 4.52, "onset_above_band_gap_eV": 0.07, "onset_of_direct_absorption_at_10_per_μm_eV": 4.55, "direct_absorption_at_589_nm_per_μm": 0, "efficiency_of_an_ideal_solar_cell_0.5_μm_thick_by_direct_absorption_percent": 0.0}, "ground_state": {"method": "r²SCAN+rVV10", "program": "dft", "energy_above_hull_meV_per_atom": 268, "magnetic_order": "none"}, "notes_on_the_results": {"notes": ["Every transition is moved up by 0.81 eV, which makes the least direct gap 4.52 eV, as in HSE06. The band gap in HSE06 is 4.45 eV, and without phonons nothing is absorbed between the two.", "The transition across r²SCAN+rVV10's least direct gap, at the zone-boundary point k = (0, 0.5, 0), is forbidden or nearly so: its Kane energy 2|p|²/m is under 0.01 eV. The first transition at that point whose mean Kane energy is 1 eV or more lies 0.06 eV higher. But absorption is strong just above that gap, so the transition across the least direct gap doesn't describe the edge.", "Some polarisation reaches 1 per μm at 4.52 eV, and at 4.69 eV all of them do, a spread of 0.17 eV. The first polarisation lies at 45° from c and the last at 42° from a, 85° apart.", "Up to 12 eV, the mean ε₂, smoothed by 0.1 eV, has 5 peaks, of which the lowest in energy and the most prominent are 4.2 at 4.8 eV, 3.5 at 5.6 eV, 3.8 at 6.5 eV and 1.3 at 8.2 eV."]}, "run_times": {"this_property": ["HSE06 single point with band energies (28 atoms, 18 k-points, bands at 6 k-points): 16 s on 16 vCPUs (AMD EPYC).", "r²SCAN+rVV10 single point with independent-particle optics (28 atoms, 56 k-points, 28-point k-mesh for the optics, 123 bands, k·p interpolation between the k-points): 18 s on 16 vCPUs (AMD EPYC).", "r²SCAN+rVV10 single point with independent-particle optics (28 atoms, 56 k-points, 1 k-point for the optics, 44 empty bands): 14 s on 16 vCPUs (AMD EPYC).", "Together these used 13 vCPU-minutes."]}}